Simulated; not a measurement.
{"formula": "Y2Mo3O12", "space_group": "P-42_1m", "property": "second-order optical susceptibility", "method": {"name": "r²SCAN perturbation theory to third order, for the electrons at low frequency with the ions held", "program": "The DFT code, with our own scripts for the figures over directions", "known_error": "In our tests on 17 crystals with gaps over 1.5 eV in r²SCAN, a main entry was typically 15% from the one measured with infrared light and at worst 3 times it, in NaNO₂, and small entries were far rougher."}, "notes": ["The response has local fields but no excitons, and keeps r²SCAN's own gap, which is about 4.0 eV on its k-mesh, though a mesh can miss the band edges.", "d is half of χ⁽²⁾, in Voigt's notation with x, y and z along a, b and c. Symmetry, and Kleinman's at low frequency, gives the entries that aren't listed, and all change sign in the inverted crystal.", "A powder's d is Kurtz and Perry's root mean square over orientations, which ignores phase matching. The largest d is a size, without its sign.", "Miller's ratio is the powder's d over the cube of the mean linear susceptibility.", "The remaining notes are on the crystal's structure and ground state.", "A real form can lie above another if it is made at high pressure or temperature. DFT can also misrank two forms, as r²SCAN puts rutile above anatase, and hcp Co above bcc.", "In a wide-gap oxide of Ti, V, Nb, Ta, Mo or W, the gap in r²SCAN is typically 0 to 15% below the measured edge of absorption, by our tests."], "caution": "The crystal's structure or ground state is in some doubt; see the notes after the results.", "values": {"powder_d_pm_per_V": 1.49, "largest_d_with_pump_and_harmonic_polarised_alike_pm_per_V": 2.03, "light_polarised_for_that_d": "at θ = 55° from z and φ = 45° from x", "d_pm_per_V": {"d14": 1.76}, "refractive_indices_for_light_polarised": {"across c": 1.78, "along c": 1.827}, "miller_ratio_pm_per_V": 0.135}, "measured": ["Measured: refractive index 2.031 (tetragonal, at 570 nm, along c).", "Measured: refractive index 2.013 (tetragonal, at 667 nm, along c).", "Measured: refractive index 2.043 (tetragonal, at 533 nm, along c)."], "structure": {"cell": {"a": 7.366, "c": 10.569}, "sites": [["Y", "4e", 0.1865, 0.6865, 0.2615], ["Mo", "2a", 0, 0, 0], ["Mo", "4e", 0.2069, 0.7069, 0.6444], ["O", "4e", 0.1946, 0.6946, 0.4789], ["O", "4e", 0.3734, 0.8734, 0.6904], ["O", "8f", 0.0045, 0.225, 0.704], ["O", "8f", 0.0407, 0.8095, 0.0967]], "relaxed_in": "r²SCAN", "starting_structure": "a calculated one from the Materials Project"}, "ground_state": {"method": "r²SCAN", "program": "dft", "energy_above_hull_meV_per_atom": 8, "magnetic_order": "none"}, "notes_on_the_results": {"notes": ["The remaining notes are on the crystal's structure and ground state.", "The crystal lies 8 meV per atom above another structure of this formula, one built by analogy with a form of Sm₂Mo₃O₁₂, in space group C2/c."]}, "run_times": {"this_property": ["r²SCAN DFPT Raman tensors and χ⁽²⁾ with their ground state (34 atoms, 18 k-points, further k-points of its own for the field's response): 2.6 min on 16 vCPUs (Intel Xeon)."]}}